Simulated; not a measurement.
{"formula": "Ba2YInSe5", "space_group": "Cmc2_1", "property": "spontaneous polarisation and its reversal", "method": {"name": "r²SCAN+rVV10, by the Berry phase along a path from a relaxed non-polar structure, at 0 K", "program": "The DFT code, with our own scripts for that structure, the path, the branch and the barrier", "known_error": "In our tests on 22 ferroelectric phases, the polarisation at 0 K was typically 28% from the one measured at finite temperature and usually too high, by half or more in all five with barriers under 5 meV per atom. At worst it was 6.6 times the measured one in SrBi₂Ta₂O₉ and 3.5 times in Sn₂P₂S₆, or 1.9 and 2.3 times other published values, which we took up only after seeing those misses. No measurement tests the barrier or the field."}, "notes": ["The polarisation is the change from the reference, a non-polar structure halfway to the reversed crystal, on the one branch that the Berry phase follows over 6 points of a path from there to the crystal, which are interpolated and not relaxed. It is the charge that this route carries, and one that moves other atoms, or turns whole molecules, can give another size or the opposite sign.", "The reference was relaxed with its symmetry held, and is given with its own axes, origin and order of sites.", "The reference is the top of the path. Another route could be easier.", "The ideal field comes from the path's steepest slope of the energy against the polarisation, with the whole crystal turning over at once. Real crystals switch at far lower fields, by moving the walls between domains, if they don't break down first.", "The remaining notes are on the crystal's structure and ground state.", "The gap in r²SCAN+rVV10 is typically 20 to 30% too narrow, by our tests."], "values": {"spontaneous_polarisation_μC_per_cm2": 27.8, "switching_barrier_upper_bound_meV_per_atom": 153, "polar_well_depth_upper_bound_meV_per_atom": 153, "ideal_switching_field_upper_bound_MV_per_cm": 71.3, "its_components_along_the_axes_μC_per_cm2": {"c": 27.8}, "quanta_between_branches_μC_per_cm2": {"c": 39.9}, "shifts_along_the_polarisation_Å": {"Ba1": 0.37, "Ba2": 0.19, "Y": 0.01, "In": 1.09, "Se1": -0.42, "Se2": 0.07, "Se3": 0.06, "Se4": 0.24, "Se5": 0.04}, "reference_band_gap_eV": 0.26, "reference_energy_above_the_crystal_meV_per_atom": 153, "reference_structure": {"space_group": "Cmcm", "cell": {"a": 4.414, "b": 19.476, "c": 12.57}, "sites": [["Ba", "8f", 0, 0.3924, 0.0593], ["Y", "4c", 0, 0.726, 0.25], ["In", "4c", 0, 0.0877, 0.25], ["Se", "4a", 0, 0, 0], ["Se", "4c", 0, 0.5237, 0.25], ["Se", "4c", 0, 0.8602, 0.25], ["Se", "8f", 0, 0.1947, 0.1056]]}}, "structure": {"cell": {"a": 4.27, "b": 18.793, "c": 13.337}, "sites": [["Ba", "4a", 0, 0.1171, 0], ["Ba", "4a", 0, 0.1327, 0.3675], ["Y", "4a", 0, 0.2105, 0.6635], ["In", "4a", 0, 0.4484, 0.2448], ["Se", "4a", 0, 0.0497, 0.6314], ["Se", "4a", 0, 0.291, 0.0235], ["Se", "4a", 0, 0.3129, 0.3121], ["Se", "4a", 0, 0.3568, 0.681], ["Se", "4a", 0, 0.4947, 0.9162]], "relaxed_in": "r²SCAN+rVV10", "starting_structure": "a measured one from the Crystallography Open Database"}, "ground_state": {"method": "r²SCAN+rVV10", "program": "dft", "energy_above_hull_meV_per_atom": 0, "magnetic_order": "none"}, "notes_on_the_results": {"notes": ["The shifts of the crystal's sites run from the reference to the crystal, and are measured from the mean of the Se atoms. The largest shift in any direction is 1.29 Å, of In.", "The path has a gap at every point that was calculated."]}, "run_times": {"this_property": ["r²SCAN+rVV10 relaxation, 2 runs (18 atoms): 38 s (40 k-points, 2 steps) and 5.7 min (20 k-points, 15 steps) on 16 vCPUs (Intel Xeon).", "r²SCAN+rVV10 single point (18 atoms, 80 k-points): 24 s on 16 vCPUs (Intel Xeon).", "r²SCAN+rVV10 single point with band energies, 2 runs (18 atoms, 80 k-points): 26 s (bands at 4 k-points) and 48 s (bands at 69 k-points) on 16 vCPUs.", "r²SCAN+rVV10 single point with Berry-phase polarisation, 6 runs (18 atoms, 72 k-points): 2.0 to 4.0 min each on 16 vCPUs (Intel Xeon), summing to 16 min.", "Together these used 6.3 vCPU-hours."]}}